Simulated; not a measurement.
{"series": "Mn adatoms at a close-packed step of metals' fcc (100) faces", "what_changes": "the substrate's metal", "about": "These values are gathered from the members' own records, and the series may have further members that aren't given here. A pair of members is compared in the methods that have both. The methods disagree on it if two put it in opposite orders, each by more than any stated margin, and it's otherwise too close to tell if one is within that margin. Signs are counted likewise. A percentage is null where the mean size is within the margin. Agreement between methods doesn't show that they're right.", "quantities": [{"quantity": "barrier for hopping along the step's foot, in eV", "methods_and_checks": ["Plane-wave PAW in the DFT code. Sites and paths were searched on a learned potential that was corrected to each member's first method, and were converged in every semilocal one, while any hybrid's values are single points. The steps lie only four to six rows apart, and wider terraces weren't tried. That, the slab's thinness and its k-mesh can each move a small value by a large part of itself. A barrier for hopping is the highest saddle on the lowest route that was found from the adatom's lowest site to a copy of it, less that site's energy. Against 5 measured barriers along steps, r²SCAN+rVV10's median error is 35% (0.27 eV), and against 10 measured Ehrlich–Schwoebel barriers it is 0.15 eV (120% of their mean size), with 0.68 eV the worst. PBEsol's are 39% and 136%, and RPBE's 30% and 98%. Always guessing the median measured value would err by 18% and 0.05 eV (44%), so both miss our marks. It was noticed afterwards that one measured descent probably counts from a trap at the step's brink. Counted so, r²SCAN+rVV10's median error falls to 0.10 eV (85%), which still misses. Real steps have kinks, at which descent can be easier."], "members": [{"member": "Al(100)", "note": "Its own record lists a doubt, and the adatom is only metastable on the surface.", "r²SCAN+rVV10": 0.343, "PBEsol": 0.445, "RPBE": 0.359}, {"member": "Ni(100)", "RPBE": 0.293, "r²SCAN+rVV10": 0.365}, {"member": "Cu(100)", "r²SCAN+rVV10": 0.288, "PBEsol": 0.328, "RPBE": 0.277}, {"member": "Rh(100)", "note": "Its own record lists a doubt.", "PBEsol": 0.535, "r²SCAN+rVV10": 0.466, "RPBE": 0.443}, {"member": "Pd(100)", "note": "Its own record lists a doubt.", "PBEsol": 0.539, "r²SCAN+rVV10": 0.494, "RPBE": 0.453}, {"member": "Ag(100)", "r²SCAN+rVV10": 0.337, "PBEsol": 0.404, "RPBE": 0.313}, {"member": "Ir(100)", "r²SCAN+rVV10": 0.561, "PBEsol": 0.649, "RPBE": 0.538}, {"member": "Pt(100)", "note": "Its own record lists a doubt.", "r²SCAN+rVV10": 0.572, "PBEsol": 0.65, "RPBE": 0.547}, {"member": "Au(100)", "r²SCAN+rVV10": 0.51, "PBEsol": 0.577, "RPBE": 0.46}], "agreement": {"margin": 0.02, "RPBE against r²SCAN+rVV10": {"on_each_member's_sign": {"agree": 9, "disagree": 0}, "on_each_pair's_order": {"agree": 28, "disagree": 1, "too_close_to_tell": 7}, "mean_difference": -0.0281, "mean_absolute_difference_as_percent_of_the_mean_size": 7.2, "mean_absolute_difference_in_changes_between_members_as_percent_of_their_mean_size": 22.3}, "PBEsol against r²SCAN+rVV10": {"on_each_member's_sign": {"agree": 8, "disagree": 0}, "on_each_pair's_order": {"agree": 24, "disagree": 0, "too_close_to_tell": 4}, "mean_difference": 0.0695, "mean_absolute_difference_as_percent_of_the_mean_size": 15.6, "mean_absolute_difference_in_changes_between_members_as_percent_of_their_mean_size": 18.8}}}, {"quantity": "Ehrlich–Schwoebel barrier, by a hop, in eV", "methods_and_checks": ["Plane-wave PAW in the DFT code. Sites and paths were searched on a learned potential that was corrected to each member's first method, and were converged in every semilocal one, while any hybrid's values are single points. The steps lie only four to six rows apart, and wider terraces weren't tried. That, the slab's thinness and its k-mesh can each move a small value by a large part of itself. An Ehrlich–Schwoebel barrier is the descent's saddle less that of the terrace's hop. Against 5 measured barriers along steps, r²SCAN+rVV10's median error is 35% (0.27 eV), and against 10 measured Ehrlich–Schwoebel barriers it is 0.15 eV (120% of their mean size), with 0.68 eV the worst. PBEsol's are 39% and 136%, and RPBE's 30% and 98%. Always guessing the median measured value would err by 18% and 0.05 eV (44%), so both miss our marks. It was noticed afterwards that one measured descent probably counts from a trap at the step's brink. Counted so, r²SCAN+rVV10's median error falls to 0.10 eV (85%), which still misses. Real steps have kinks, at which descent can be easier."], "members": [{"member": "Al(100)", "note": "Its own record lists a doubt, and the adatom is only metastable on the surface.", "r²SCAN+rVV10": 0.213, "PBEsol": 0.276, "RPBE": 0.169}, {"member": "Ni(100)", "RPBE": 0.388, "r²SCAN+rVV10": 0.726}, {"member": "Cu(100)", "r²SCAN+rVV10": 0.4, "PBEsol": 0.446, "RPBE": 0.326}, {"member": "Rh(100)", "note": "Its own record lists a doubt.", "PBEsol": 0.479, "r²SCAN+rVV10": 0.507, "RPBE": 0.396}, {"member": "Pd(100)", "note": "Its own record lists a doubt.", "PBEsol": 0.36, "r²SCAN+rVV10": 0.419, "RPBE": 0.301}, {"member": "Ag(100)", "r²SCAN+rVV10": 0.295, "PBEsol": 0.318, "RPBE": 0.193}, {"member": "Ir(100)", "r²SCAN+rVV10": 0.428, "PBEsol": 0.388, "RPBE": 0.32}, {"member": "Pt(100)", "note": "Its own record lists a doubt.", "r²SCAN+rVV10": 0.264, "PBEsol": 0.237, "RPBE": 0.178}, {"member": "Au(100)", "r²SCAN+rVV10": 0.241, "PBEsol": 0.251, "RPBE": 0.159}], "agreement": {"margin": 0.02, "RPBE against r²SCAN+rVV10": {"on_each_member's_sign": {"agree": 9, "disagree": 0}, "on_each_pair's_order": {"agree": 28, "disagree": 0, "too_close_to_tell": 8}, "mean_difference": -0.118, "mean_absolute_difference_as_percent_of_the_mean_size": 30.4, "mean_absolute_difference_in_changes_between_members_as_percent_of_their_mean_size": 42.0}, "PBEsol against r²SCAN+rVV10": {"on_each_member's_sign": {"agree": 8, "disagree": 0}, "on_each_pair's_order": {"agree": 22, "disagree": 3, "too_close_to_tell": 3}, "mean_difference": -0.0015, "mean_absolute_difference_as_percent_of_the_mean_size": 10.7, "mean_absolute_difference_in_changes_between_members_as_percent_of_their_mean_size": 41.4}}}, {"quantity": "Ehrlich–Schwoebel barrier, by exchange, in eV", "methods_and_checks": ["Plane-wave PAW in the DFT code. Sites and paths were searched on a learned potential that was corrected to each member's first method, and were converged in every semilocal one, while any hybrid's values are single points. The steps lie only four to six rows apart, and wider terraces weren't tried. That, the slab's thinness and its k-mesh can each move a small value by a large part of itself. An Ehrlich–Schwoebel barrier is the descent's saddle less that of the terrace's hop. Against 5 measured barriers along steps, r²SCAN+rVV10's median error is 35% (0.27 eV), and against 10 measured Ehrlich–Schwoebel barriers it is 0.15 eV (120% of their mean size), with 0.68 eV the worst. PBEsol's are 39% and 136%, and RPBE's 30% and 98%. Always guessing the median measured value would err by 18% and 0.05 eV (44%), so both miss our marks. It was noticed afterwards that one measured descent probably counts from a trap at the step's brink. Counted so, r²SCAN+rVV10's median error falls to 0.10 eV (85%), which still misses. Real steps have kinks, at which descent can be easier."], "members": [{"member": "Al(100)", "note": "Its own record lists a doubt, and the adatom is only metastable on the surface.", "r²SCAN+rVV10": -0.451, "PBEsol": -0.903, "RPBE": -0.641}, {"member": "Ni(100)", "RPBE": 0.395, "r²SCAN+rVV10": 0.66}, {"member": "Cu(100)", "r²SCAN+rVV10": 0.259, "PBEsol": 0.131, "RPBE": 0.105}, {"member": "Rh(100)", "note": "Its own record lists a doubt.", "PBEsol": 0.51, "r²SCAN+rVV10": 0.696, "RPBE": 0.509}, {"member": "Pd(100)", "note": "Its own record lists a doubt.", "PBEsol": -0.157, "r²SCAN+rVV10": 0.012, "RPBE": -0.191}, {"member": "Ag(100)", "r²SCAN+rVV10": -0.016, "PBEsol": -0.123, "RPBE": -0.147}, {"member": "Pt(100)", "note": "Its own record lists a doubt.", "r²SCAN+rVV10": 0.173, "PBEsol": 0.102, "RPBE": -0.018}, {"member": "Au(100)", "r²SCAN+rVV10": -0.455, "PBEsol": -0.512, "RPBE": -0.582}], "agreement": {"margin": 0.02, "RPBE against r²SCAN+rVV10": {"on_each_member's_sign": {"agree": 5, "disagree": 0, "too_close_to_tell": 3}, "on_each_pair's_order": {"agree": 26, "disagree": 1, "too_close_to_tell": 1}, "mean_difference": -0.181, "mean_absolute_difference_as_percent_of_the_mean_size": 53.2, "mean_absolute_difference_in_changes_between_members_as_percent_of_their_mean_size": 9.9}, "PBEsol against r²SCAN+rVV10": {"on_each_member's_sign": {"agree": 5, "disagree": 0, "too_close_to_tell": 2}, "on_each_pair's_order": {"agree": 19, "disagree": 1, "too_close_to_tell": 1}, "mean_difference": -0.167, "mean_absolute_difference_as_percent_of_the_mean_size": 56.7, "mean_absolute_difference_in_changes_between_members_as_percent_of_their_mean_size": 29.2}}}, {"quantity": "energy at the step's foot, from the terrace, in eV", "methods_and_checks": ["Plane-wave PAW in the DFT code. Sites and paths were searched on a learned potential that was corrected to each member's first method, and were converged in every semilocal one, while any hybrid's values are single points. The steps lie only four to six rows apart, and wider terraces weren't tried. That, the slab's thinness and its k-mesh can each move a small value by a large part of itself. It is negative where the step's foot binds the adatom more strongly than the terrace does. It wasn't checked against measurements."], "members": [{"member": "Al(100)", "note": "Its own record lists a doubt, and the adatom is only metastable on the surface.", "r²SCAN+rVV10": -0.366, "PBEsol": -0.332, "RPBE": -0.252}, {"member": "Ni(100)", "RPBE": -0.427, "r²SCAN+rVV10": -0.391}, {"member": "Cu(100)", "r²SCAN+rVV10": -0.525, "PBEsol": -0.536, "RPBE": -0.43}, {"member": "Rh(100)", "note": "Its own record lists a doubt.", "PBEsol": -0.444, "r²SCAN+rVV10": -0.423, "RPBE": -0.36}, {"member": "Pd(100)", "note": "Its own record lists a doubt.", "PBEsol": -0.429, "r²SCAN+rVV10": -0.421, "RPBE": -0.337}, {"member": "Ag(100)", "r²SCAN+rVV10": -0.395, "PBEsol": -0.417, "RPBE": -0.306}, {"member": "Ir(100)", "r²SCAN+rVV10": -0.322, "PBEsol": -0.349, "RPBE": -0.257}, {"member": "Pt(100)", "note": "Its own record lists a doubt.", "r²SCAN+rVV10": -0.28, "PBEsol": -0.252, "RPBE": -0.205}, {"member": "Au(100)", "r²SCAN+rVV10": -0.26, "PBEsol": -0.255, "RPBE": -0.19}], "agreement": {"margin": 0.02, "RPBE against r²SCAN+rVV10": {"on_each_member's_sign": {"agree": 9, "disagree": 0}, "on_each_pair's_order": {"agree": 29, "disagree": 2, "too_close_to_tell": 5}, "mean_difference": 0.0688, "mean_absolute_difference_as_percent_of_the_mean_size": 20.4, "mean_absolute_difference_in_changes_between_members_as_percent_of_their_mean_size": 44.2}, "PBEsol against r²SCAN+rVV10": {"on_each_member's_sign": {"agree": 8, "disagree": 0}, "on_each_pair's_order": {"agree": 24, "disagree": 0, "too_close_to_tell": 4}, "mean_difference": -0.00275, "mean_absolute_difference_as_percent_of_the_mean_size": 5.2, "mean_absolute_difference_in_changes_between_members_as_percent_of_their_mean_size": 26.2}}}, {"quantity": "adsorption energy at the step's foot, in eV", "methods_and_checks": ["Plane-wave PAW in the DFT code. Sites and paths were searched on a learned potential that was corrected to each member's first method, and were converged in every semilocal one, while any hybrid's values are single points. The steps lie only four to six rows apart, and wider terraces weren't tried. That, the slab's thinness and its k-mesh can each move a small value by a large part of itself. An adsorption energy is from the clean slab and the free atom, and is negative where the atom binds. Against 26 measured adsorption energies of metal atoms, nearly all on metals, r²SCAN+rVV10's median error is 26% (0.53 eV; always guessing the measured median gives 15%), and it binds too strongly in 21. That misses our mark of 10%."], "members": [{"member": "Al(100)", "note": "Its own record lists a doubt, and the adatom is only metastable on the surface.", "r²SCAN+rVV10": -2.942, "PBEsol": -3.472, "RPBE": -2.615}, {"member": "Ni(100)", "RPBE": -3.576, "r²SCAN+rVV10": -4.21}, {"member": "Cu(100)", "r²SCAN+rVV10": -3.342, "PBEsol": -3.591, "RPBE": -2.601}, {"member": "Rh(100)", "note": "Its own record lists a doubt.", "PBEsol": -4.966, "r²SCAN+rVV10": -4.656, "RPBE": -3.884}, {"member": "Pd(100)", "note": "Its own record lists a doubt.", "PBEsol": -4.918, "r²SCAN+rVV10": -4.643, "RPBE": -3.835}, {"member": "Ag(100)", "r²SCAN+rVV10": -2.708, "PBEsol": -3.002, "RPBE": -1.972}, {"member": "Ir(100)", "r²SCAN+rVV10": -5.139, "PBEsol": -5.385, "RPBE": -4.292}, {"member": "Pt(100)", "note": "Its own record lists a doubt.", "r²SCAN+rVV10": -5.201, "PBEsol": -5.345, "RPBE": -4.297}, {"member": "Au(100)", "r²SCAN+rVV10": -3.75, "PBEsol": -3.948, "RPBE": -2.923}], "agreement": {"margin": 0.02, "all methods": {"on_each_member's_sign": {"agree": 9, "disagree": 0}, "on_each_pair's_order": {"agree": 33, "disagree": 1, "too_close_to_tell": 2}}, "RPBE against r²SCAN+rVV10": {"on_each_member's_sign": {"agree": 9, "disagree": 0}, "on_each_pair's_order": {"agree": 33, "disagree": 0, "too_close_to_tell": 3}, "mean_difference": 0.733, "mean_absolute_difference_as_percent_of_the_mean_size": 18.0, "mean_absolute_difference_in_changes_between_members_as_percent_of_their_mean_size": 15.9}, "PBEsol against r²SCAN+rVV10": {"on_each_member's_sign": {"agree": 8, "disagree": 0}, "on_each_pair's_order": {"agree": 26, "disagree": 1, "too_close_to_tell": 1}, "mean_difference": -0.281, "mean_absolute_difference_as_percent_of_the_mean_size": 6.9, "mean_absolute_difference_in_changes_between_members_as_percent_of_their_mean_size": 10.3}}}]}